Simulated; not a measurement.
{"formula": "Fe5RuIr6", "space_group": "Immm", "property": "Bader charges", "method": {"name": "r²SCAN, with Bader's analysis of the density", "program": "our DFT code", "known_error": "In our tests on over 100 crystals, our DFT code's and VASP's mean charges of an element differed by 0.01 e in the median, and by about 0.3 e at most, in perchlorates, where our DFT code's match a calculation with all the electrons."}, "notes": ["A Bader charge is not an oxidation state: in a salt it's usually smaller, and in an alloy it also counts how the atoms share the space.", "Our own script averages the atoms' charges, and gives any maximum of the density on a bond between two like atoms of a non-metal or metalloid to those atoms.", "Electrons between the atoms, as in an electride, count as an atom's unless the density has a maximum there.", "The values leave out spin–orbit coupling.", "The remaining notes are on the crystal's structure and ground state.", "r²SCAN puts the magnetic metals Cr, Fe and Co too low in energy beside many of their compounds, so one that has been made can seem unstable, most of all where that element is among its competing phases.", "The magnetic orders were compared without spin–orbit coupling, which is strong on Ru, and can change which is lowest.", "r²SCAN can give a metal moments that are too large, or that the real one lacks, and can choose the wrong order."], "caution": "The crystal's structure or ground state is in some doubt; see the notes after the results.", "values": {"mean_charges_e": {"Fe": 0.76, "Ru": 0.22, "Ir": -0.67}, "mean_basin_volumes_Å3": {"Fe": 9.5, "Ru": 13.2, "Ir": 16.8}}, "structure": {"cell": {"a": 3.882, "b": 7.109, "c": 11.67}, "sites": [["Fe", "2a", 0, 0, 0], ["Fe", "4i", 0, 0, 0.3401], ["Fe", "4j", 0.5, 0, 0.1694], ["Ru", "2d", 0.5, 0, 0.5], ["Ir", "4h", 0, 0.2568, 0.5], ["Ir", "8l", 0, 0.2464, 0.1672]], "relaxed_in": "r²SCAN", "starting_structure": "a calculated one from the Alexandria database"}, "ground_state": {"method": "r²SCAN", "program": "our DFT code", "energy_above_hull_meV_per_atom": 57, "magnetic_order": "ferrimagnetic", "kind_of_order_is_decided_in_this_method": false}, "notes_on_the_results": {"notes": ["The remaining notes are on the crystal's structure and ground state.", "The magnetic order is undecided, since the lowest states are too close to rank with confidence."]}, "run_times": {"this_property": ["Our DFT code, r²SCAN single point with Bader charges (12 atoms, 640 k-points, spin-polarised): 65 s on 16 vCPUs (Intel Xeon)."]}}